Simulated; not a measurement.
{"formula": "Zn2GaAsO6", "space_group": "C2/c", "property": "Bader charges", "method": {"name": "r²SCAN, with Bader's analysis of the density", "program": "our DFT code", "known_error": "In our tests on over 100 crystals, our DFT code's and VASP's mean charges of an element differed by 0.01 e in the median, and by about 0.3 e at most, in perchlorates, where our DFT code's match a calculation with all the electrons."}, "notes": ["A Bader charge is not an oxidation state: in a salt it's usually smaller, and in an alloy it also counts how the atoms share the space.", "Our own script averages the atoms' charges, and gives any maximum of the density on a bond between two like atoms of a non-metal or metalloid to those atoms.", "The remaining notes are on the crystal's structure and ground state.", "The gap in r²SCAN is typically 20 to 30% too narrow, by our tests."], "structure": {"cell": {"a": 9.515, "b": 8.683, "c": 5.108, "beta": 97.12}, "sites": [["Zn", "8f", 0.1846, 0.0968, 0.293], ["Ga", "4e", 0, 0.4123, 0.25], ["As", "4e", 0, 0.7642, 0.25], ["O", "8f", 0.102, 0.2611, 0.0728], ["O", "8f", 0.1066, 0.4097, 0.6214], ["O", "8f", 0.123, 0.1034, 0.6436]], "relaxed_in": "r²SCAN", "starting_structure": "a calculated one from the Alexandria database"}, "values": {"mean_charges_e": {"Zn": 1.36, "Ga": 2.0, "As": 2.86, "O": -1.26}, "mean_basin_volumes_Å3": {"Zn": 10.2, "Ga": 7.1, "As": 6.0, "O": 11.9}}, "ground_state": {"method": "r²SCAN", "program": "our DFT code", "energy_above_hull_meV_per_atom": 37, "magnetic_order": "none"}, "run_times": {"this_property": ["Our DFT code, r²SCAN single point with Bader charges (20 atoms, 196 k-points): 14 s on 16 vCPUs (AMD EPYC)."]}}